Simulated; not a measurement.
{"formula": "Ba3BiRuIrO9", "space_group": "Cc", "property": "Mössbauer parameters", "of": {"nucleus": "193Ir"}, "method": {"name": "r²SCAN", "program": "dft", "known_error": "These runs use the DFT code's usual PAW data, as the ground state did."}, "notes": ["The hyperfine field rests on the calculated magnetic order, leaves out its orbital and dipolar parts, which can be as large, and isn't given as a value. It has hardly been tested at this nucleus, and may be several times off.", "Spin–orbit coupling is left out, which can move the gradients at and beside Bi and Ir. In our tests it moved some heavy elements' by next to nothing, and Bi's in Bi₂Se₃ by over half.", "The gradients are those of the magnetic state, whose order, uneven filling of the orbitals or slight distortion can give a site a gradient or an asymmetry that the structure's symmetry forbids.", "A range runs over a site's atoms, which the magnetic state makes differ.", "The remaining notes are on the crystal's structure and ground state.", "The magnetic orders were compared without spin–orbit coupling, which is strong on Ru, and can change which is lowest.", "r²SCAN can choose the wrong magnetic order, or give one to a crystal that really has none."], "caution": "The crystal's structure or ground state is in some doubt; see the notes after the results.", "structure": {"cell": {"a": 5.957, "b": 10.276, "c": 14.764, "beta": 91.84}, "sites": [["Ba", "4a", 0, 0.0054, 0], ["Ba", "4a", 0.0025, 0.3323, 0.3447], ["Ba", "4a", 0.4892, 0.1651, 0.1525], ["Bi", "4a", 0.4943, 0.4992, 0.2481], ["Ru", "4a", 0.0117, 0.3349, 0.9165], ["Ir", "4a", 0.4823, 0.1657, 0.5851], ["O", "4a", 0.0329, 0.1764, 0.8482], ["O", "4a", 0.1915, 0.4062, 0.1798], ["O", "4a", 0.2254, 0.0921, 0.6513], ["O", "4a", 0.2325, 0.2607, 0.0105], ["O", "4a", 0.2635, 0.2401, 0.4894], ["O", "4a", 0.2613, 0.4087, 0.8544], ["O", "4a", 0.3032, 0.0908, 0.3295], ["O", "4a", 0.4608, 0.3273, 0.6594], ["O", "4a", 0.4993, 0.0081, 0.4999]], "relaxed_in": "r²SCAN", "starting_structure": "a calculated one from the Materials Project"}, "values": {"sites": {"Ir": {"isomer_shift_mm_per_s": -0.85, "quadrupole_splitting_mm_per_s": 6.13, "Vzz_1e21_V_per_m2": 39.4, "asymmetry": {"from": 0.22, "to": 0.24}, "Vzz_axis": "at 51° to its shortest bond (to O)", "contact_hyperfine_field_T": null}}}, "ground_state": {"method": "r²SCAN", "program": "dft", "energy_above_hull_meV_per_atom": 11, "magnetic_order": "antiferromagnetic"}, "notes_on_the_results": {"notes": ["The parameters are for atoms at rest. Velocities are for the γ ray of 73 keV. The splitting has the sign of eQVzz, for the ground level's tabulated quadrupole moment Q of +751 mb (Stone, IAEA, INDC(NDS)-0833, 2021).", "At Ir the calculation gives a contact hyperfine field of size 6.5 to 8.2 T.", "By Löwdin's projections in the DFT code, Ir's d orbitals hold 7.02 electrons, and dxy + dx²−y² − (dxz + dyz)/2 − dz² is +0.54, with z along the axis of Vzz. These counts move charge from anions to cations, so they compare only between sites with like neighbours, and to about 0.03 electron. A positive imbalance makes Vzz more positive, but uneven p orbitals, which aren't counted, often outweigh it.", "The isomer shift is against Ir metal, from the density at the nucleus by a straight line that is fitted to the measured shifts of 7 sites. So few sites make the known error itself unsure, and five of them are complex ions, which we calculated in salts of our own choice.", "The remaining notes are on the crystal's structure and ground state.", "The ground state's band edges weren't searched for again with spin–orbit coupling, so its gap with that may be too wide.", "Without a U, the gap in r²SCAN of a compound with moments on an open d shell can be several times too narrow."]}, "run_times": {"this_property": ["r²SCAN single point with electric field gradients (60 atoms, 48 k-points, spin-polarised): 2.4 min on 16 vCPUs (Intel Xeon).", "r²SCAN single point (60 atoms, 48 k-points, spin-polarised): 12 min on 16 vCPUs (AMD EPYC).", "Together these used 3.8 vCPU-hours."]}}